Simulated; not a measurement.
{"formula": "GdAs", "space_group": "Fm-3m", "property": "phonon-limited electrical resistivity", "method": {"name": "Harmonic phonons and their coupling to each spin's electrons by linear response in PBEsol, without spin–orbit coupling, and then the Boltzmann equation with the spins held in the ground state's order, whose result our own script scales to the converged plasma energies", "program": "dft", "known_error": "It leaves out magnons and disorder of the spins, and in our tests it gave 0.24 to 0.79 times the measured resistivities of seven magnets that are ordered at 300 K, and Fe's current a polarisation of 21%, against 77% measured in a film (arXiv:2412.20531), but no crystal in those tests has f electrons among its bands."}, "notes": ["The mesh of phonons stands for a supercell 12 Å wide.", "The resistivity that is given without an axis is the inverse of the conductivity's mean over directions, any mean free path is a mean too, and each plasma energy a root mean square.", "Magnons and disorder of the spins are left out. They add to the resistivity and mix the two spins' currents, the more so the nearer the ordering temperature is, which isn't calculated here. PBEsol treats the f electrons of Gd as ordinary band electrons, which is wrong where they are nearly localised.", "A magnet's phonons are interpolated plainly, with no correction from the mesh for the Fermi surface, which can put λ a fifth or more off.", "These numbers are for spins that are held in order, which can itself make directions differ. If the real crystal orders only below 300 K, or not at all, then at 300 K its current isn't polarised, and any disordered moments may scatter more than the phonons do.", "It's in PBEsol since the DFT code's linear response in r²SCAN doesn't take magnets."], "caution": "Some of these results are doubtful; see the notes after them.", "structure": {"cell": {"a": 5.862}, "sites": [["Gd", "4a", 0, 0, 0], ["As", "4b", 0.5, 0.5, 0.5]], "relaxed_in": "r²SCAN+rVV10", "starting_structure": "a measured one from the Crystallography Open Database"}, "values": {"resistivity_300K_microohm_cm": 33, "principal_resistivity_300K_microohm_cm": [32, 32, 34], "current_weighted_mean_free_path_300K_nm": 24, "size_of_the_currents_spin_polarisation_percent": 0, "carriers_by_spin": {"each": {"plasma_energy_eV": 1.3, "states_at_fermi_level_per_eV_per_atom": 0.063, "electron_phonon_coupling_lambda": 0.09, "transport_electron_phonon_coupling": 0.1}}}, "measured": ["The measured Néel temperature is 18.7 K (quoted by Natali et al., arXiv:1208.2410, 2012)."], "ground_state": {"method": "r²SCAN+rVV10", "program": "dft", "energy_above_hull_meV_per_atom": 0, "magnetic_order": "antiferromagnetic", "kind_of_order_is_decided_in_this_method": false}, "notes_on_the_results": {"notes": ["The ground state is a semimetal, whose bands overlap by under 0.5 eV, so the values depend strongly on where the functional puts the bands' edges. Two such crystals that we compared with measurements got only about a third of their measured resistivities.", "The values aren't for the structure given, but for the one to which it relaxes again in PBEsol without dispersion forces, where its volume is 3.0% smaller. The moments within its atoms' spheres are 1% smaller than the ground state's.", "The two spins conduct alike along every direction, so the current isn't polarised.", "Any mean free path isn't scaled to the converged plasma energies, and its convergence wasn't checked. With an eighth of the points on the mesh for the Fermi surface, the resistivity differs by up to 22%. For any spin that carries much of the current, the full mesh's density of states is within 3% of the converged one. The phonons' own mesh wasn't refined. The phonons were calculated directly at only some of the wavevectors that would double the magnetic cell, so an instability there could be missed. They are only interpolated at q = (0.25, 0.25, 0.75) and q = (0.25, 0.25, −0.25) in the reciprocal axes of the cell that is given.", "It has few states at the Fermi level, so the values depend strongly on where PBEsol puts the bands' edges.", "The remaining notes are on the crystal's structure and ground state.", "The magnetic order is undecided, since the lowest states are too close to rank with confidence.", "r²SCAN+rVV10 can choose the wrong magnetic order in a metal."]}, "run_times": {"this_property": ["PBEsol single point (4 atoms, 108 k-points, spin-polarised): 4 s on 4 vCPUs (Intel Xeon).", "PBEsol relaxation (4 atoms, 392 k-points, spin-polarised, 5 steps): 24 s on 4 vCPUs (Intel Xeon).", "PBEsol relaxation (4 atoms, 2,048 k-points, spin-polarised, 4 steps): 24 s on 16 vCPUs (Intel Xeon).", "PBEsol DFPT electron–phonon coupling with its ground state and Boltzmann resistivity (4 atoms, 432 k-points, 16-point q-mesh, 8,192-point fine k- and q-mesh, spin-polarised): 8.6 min on 60 vCPUs (Intel Xeon).", "Together these used 8.7 vCPU-hours."]}}